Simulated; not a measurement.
{"formula": "Ca2Rh2Sn", "space_group": "P4/mbm", "property": "plasma frequency and Fermi velocity", "method": {"name": "r²SCAN", "program": "The DFT code and BoltzTraP2 26.3.1", "known_error": "In our tests on 28 metals, its plasma frequencies missed the measured ones by 13% in the median and were mostly too high, most of all in the magnets Fe and FeSn, at 1.7 and 2.6 times the measured."}, "notes": ["BoltzTraP2 interpolated the bands from 250 irreducible k-points. The sums over the Fermi surface are at 300 K, without spin–orbit coupling. The plasma frequency is Drude's, unscreened. All electrons are taken to have one mean free path λ, which isn't calculated. Correlations that make electrons heavier are left out."], "caution": "The crystal's structure or ground state is in some doubt; see the notes after the results.", "values": {"plasma_frequency_eV": 3.15, "rms_fermi_velocity_1e5_m_per_s": 3.29, "resistivity_times_mean_free_path_1e-16_ohm_m2": 18.9, "lowest_plasma_frequency_eV": 3.0, "highest_plasma_frequency_eV": 3.41, "resistivity_times_mean_free_path_along_best_axis_1e-16_ohm_m2": 18.8, "resistivity_times_mean_free_path_along_worst_axis_1e-16_ohm_m2": 19.0}, "structure": {"cell": {"a": 6.868, "c": 4.56}, "sites": [["Ca", "4g", 0.1735, 0.6735, 0], ["Rh", "4h", 0.366, 0.866, 0.5], ["Sn", "2b", 0, 0, 0.5]], "relaxed_in": "r²SCAN", "starting_structure": "a calculated one from the Open Quantum Materials Database"}, "ground_state": {"method": "r²SCAN", "program": "dft", "energy_above_hull_meV_per_atom": 85, "magnetic_order": "none"}, "notes_on_the_results": {"notes": ["The plasma frequency is 3.00 eV in the ab plane and 3.41 along c, with a root mean square of 3.15. On their own k-mesh, these sums have 0.75 states per eV and atom at the Fermi level.", "The resistivity times λ is 19.0 × 10⁻¹⁶ Ω m² in the ab plane and 18.8 along c, with a harmonic mean of 18.9.", "The remaining notes are on the crystal's structure and ground state.", "Another structure of this formula, one from OQMD in space group C2/c, lies 81 meV per atom below the crystal."]}, "run_times": {"this_property": ["r²SCAN single point with band energies (10 atoms, 192 k-points, bands at 45 k-points): 11 s on 4 vCPUs (AMD EPYC).", "r²SCAN single point with band energies, 4 runs (10 atoms, 192 k-points): from 6 s (bands at 110 k-points) to 18 s (bands at 320 k-points) on 16 vCPUs, summing to 42 s.", "BoltzTraP2, band interpolation and Boltzmann transport, 3 runs (10 atoms, 6 bands): from 3 s (45 irreducible k-points) to 4 s (250 irreducible k-points) on 4 vCPUs (AMD EPYC), summing to 11 s.", "Together these used 13 vCPU-minutes."]}}